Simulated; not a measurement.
{"formula": "VIr3Ga2", "space_group": "P4/mmm", "property": "plasma frequency and Fermi velocity", "method": {"name": "r²SCAN", "program": "The DFT code and BoltzTraP2 26.3.1", "known_error": "In our tests on 28 metals, its plasma frequencies missed the measured ones by 13% in the median and were mostly too high, most of all in the magnets Fe and FeSn, at 1.7 and 2.6 times the measured."}, "notes": ["BoltzTraP2 interpolated the bands from 14510 irreducible k-points. The sums over the Fermi surface are at 300 K, without spin–orbit coupling, averaged over magnetic domains. The plasma frequency is Drude's, unscreened. All electrons are taken to have one mean free path λ, which isn't calculated. Correlations that make electrons heavier are left out.", "These are the figures of the magnetic order that is given, and can change much with that order.", "The remaining notes are on the crystal's structure and ground state.", "r²SCAN can give a metal moments that are too large, or that the real one lacks, and can choose the wrong order."], "caution": "The crystal's structure or ground state is in some doubt; see the notes after the results.", "structure": {"cell": {"a": 2.865, "c": 10.108}, "sites": [["V", "1a", 0, 0, 0], ["Ir", "1d", 0.5, 0.5, 0.5], ["Ir", "2h", 0.5, 0.5, 0.1717], ["Ga", "2g", 0, 0, 0.337]], "relaxed_in": "r²SCAN", "starting_structure": "a calculated one from the Alexandria database"}, "values": {"plasma_frequency_eV": 4.63, "rms_fermi_velocity_1e5_m_per_s": 5.58, "resistivity_times_mean_free_path_1e-16_ohm_m2": 14.4, "lowest_plasma_frequency_eV": 4.28, "highest_plasma_frequency_eV": 5.27, "resistivity_times_mean_free_path_along_best_axis_1e-16_ohm_m2": 11.3, "resistivity_times_mean_free_path_along_worst_axis_1e-16_ohm_m2": 16.8}, "ground_state": {"method": "r²SCAN", "program": "dft", "energy_above_hull_meV_per_atom": 46, "magnetic_order": "antiferromagnetic"}, "notes_on_the_results": {"notes": ["The plasma frequency is 4.28 eV in the ab plane and 5.27 along c, with a root mean square of 4.63. On their own k-mesh, these sums have 0.36 states per eV and atom at the Fermi level.", "The resistivity times λ is 16.8 × 10⁻¹⁶ Ω m² in the ab plane and 11.3 along c, with a harmonic mean of 14.4.", "The remaining notes are on the crystal's structure and ground state.", "In its magnetic order, a distortion shifts atoms by up to 0.03 Å, which is averaged out in the structure that is given."]}, "run_times": {"this_property": ["r²SCAN single point with band energies, 87 runs (24 atoms, 288 k-points, spin-polarised): from 59 s (bands at 54 k-points) to 3.9 min (bands at 315 k-points) on 16 vCPUs, summing to 3.4 h.", "BoltzTraP2, band interpolation and Boltzmann transport, 5 runs (24 atoms, 26 bands): from 6 s (54 irreducible k-points) to 37 s (1,904 irreducible k-points) on 4 vCPUs (AMD EPYC), summing to 79 s.", "BoltzTraP2, band interpolation and Boltzmann transport, 2 runs (24 atoms, 26 bands): 2.3 min (5,244 irreducible k-points) and 23 min (14,510 irreducible k-points) on 32 vCPUs (AMD EPYC).", "Together these used 68 vCPU-hours."]}}